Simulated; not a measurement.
{"formula": "CaMg(AsO4)F", "space_group": "C2/c", "property": "surface energy and band edges", "of": {"face": "(1 1 -1)", "terminations": ["Ca, with O at 0.68 Å beneath it as cut", "F, with Mg at 0.81 Å beneath it as cut"]}, "method": {"name": "r²SCAN on a slab, with HSE06 for the band edges that are marked so", "program": "dft", "known_error": "In our tests on ten faces, ionisation energies were on average 0.4 eV off in HSE06 and 0.8 in r²SCAN, and up to 1.1 and 1.7 too low (MgO), and seven faces' affinities 0.3 and 0.4 eV off on average, and up to 0.9 and 1.2; the surface energy is untested."}, "notes": ["The band edges are the crystal's own, and leave out the face's states in the gap, which either side may hold.", "The cut isn't flat, but goes round some atoms.", "The cut breaks 10.0 Ca–O (2.42 to 2.63 Å), 5.0 Mg–O (2.07 to 2.12 Å), 2.5 Ca–F (2.24 Å) and 2.5 Mg–F (1.91 Å) bonds per nm², besides 5.0 Ca–O (3.14 Å) contacts, for the two new faces together.", "The slab's two sides differ, so its energy and stress are their means, and any pair of numbers is in the order of the terminations.", "The slab is bare and stoichiometric. A learned potential (PET-OMat) chose its cut and starting positions, from which r²SCAN relaxed it, with its middle held. A reconstruction may have been missed.", "The remaining notes are on the crystal's structure and ground state.", "The gap in r²SCAN is typically 20 to 30% too narrow, by our tests."], "values": {"mean_surface_energy_J_per_m2": 0.92, "ionisation_energy_eV": [6.43, 7.34], "electron_affinity_eV": [1.32, 2.22], "ionisation_energy_hse06_eV": [7.28, 8.19], "electron_affinity_hse06_eV": [0.96, 1.87], "filled_surface_states_above_valence_top_eV": 0.22, "mean_tensile_surface_stress_averaged_over_directions_N_per_m": -0.4, "outer_atoms_move_out_from_slab_middle_A": [{"Ca": -0.65}, {"F": 0.08}]}, "structure": {"cell": {"a": 6.698, "b": 8.944, "c": 7.066, "beta": 113.42}, "sites": [["Ca", "4e", 0, 0.3322, 0.25], ["Mg", "4a", 0, 0, 0], ["As", "4e", 0, 0.6787, 0.25], ["O", "8f", 0.1133, 0.2151, 0.6203], ["O", "8f", 0.179, 0.438, 0.9231], ["F", "4e", 0, 0.0818, 0.25]], "relaxed_in": "r²SCAN", "starting_structure": "a measured one from the Crystallography Open Database", "slab": {"atoms": 80, "thickness_A": 24.2, "surface_cell": {"a": 5.59, "b": 7.56, "gamma": 72.0}}}, "ground_state": {"method": "r²SCAN", "program": "dft", "energy_above_hull_meV_per_atom": 0, "magnetic_order": "none"}, "run_times": {"this_property": ["The learned potential PET-OMat, first guess at the structure, which DFT may not use (16 atoms): 9 s on 4 vCPUs (Intel Xeon).", "The learned potential PET-OMat, screening and relaxations of candidate slabs, 3 runs (at most 128 atoms): from 4.1 min (1 face) to 11 min (14 faces) on 16 vCPUs, summing to 19 min.", "r²SCAN relaxation in a fixed cell, 6 runs (cell with vacuum): from 33 s (48 atoms, 9 k-points, 6 steps) to 77 s (80 atoms, 9 k-points, 6 steps) on 16 vCPUs (AMD EPYC), summing to 4.4 min.", "r²SCAN single point, 10 runs (cell with vacuum): from 14 s (48 atoms, 6 k-points) to 50 s (80 atoms, 12 k-points) on 16 vCPUs (AMD EPYC), summing to 4.6 min.", "r²SCAN single point, 3 runs (16 atoms): from 12 s to 14 s (both of those: 60 k-points) on 4 vCPUs (AMD EPYC), summing to 40 s.", "r²SCAN single point with band energies, 3 runs (cell with vacuum): from 58 s (64 atoms, 12 k-points, bands at 29 k-points) to 2.7 min (80 atoms, 12 k-points, bands at 29 k-points) on 16 vCPUs (AMD EPYC), summing to 5.6 min.", "r²SCAN single point with band energies, 2 runs (16 atoms, bands at 1 k-point): 8 s (30 k-points) and 10 s (45 k-points) on 4 vCPUs (AMD EPYC).", "HSE06 single point (16 atoms, 30 k-points): 14 s on 16 vCPUs (AMD EPYC).", "HSE06 single point, 3 runs (cell with vacuum): from 12 min (48 atoms, 6 k-points) to 90 min (64 atoms, 4 k-points) on 16 vCPUs (AMD EPYC), summing to 2.0 h.", "Together these used 40 vCPU-hours.", "These runs were for 3 cuts of its faces together."]}}